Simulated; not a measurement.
{"formula": "La3Ru2Cu2Ge4", "space_group": "Immm", "property": "relaxed structure and formation energy", "method": {"name": "r²SCAN", "program": "dft", "known_error": "On alloys and other crystals with few anions or none in our tests, it missed measured formation enthalpies by 0.05 eV per atom and volumes by 1.5% on average. Its competing phases and elements may have used any of our builds. Put on one zero, their energies agreed within 0.13 meV per atom in nine of ten, but about one magnetic run in fifty ended in another state."}, "notes": ["A learned potential took the relaxation's first steps, and DFT finished it. No distortion of lower symmetry was looked for, except any that an order of spins or orbitals brings, so the crystal may be unstable against one.", "The hull is built from a list of measured and predicted phases of these elements, in the same method. Most of those were relaxed by a learned potential and then loosely by DFT, which in a few left the potential's cell as it was.", "In our tests the cohesive energies of 22 transition metals missed by 0.4 eV per atom on average, and a compound carries its elements' errors in proportion.", "The states at the Fermi level are averaged over about 0.1 eV.", "A label such as La1 counts that element's sites, in the structure's order.", "The formation energy is relative to double hcp La, hcp Ru, fcc Cu and diamond Ge.", "Our list of phases has no other structure of this formula, so none was compared."], "values": {"formation_energy_eV_per_atom": -0.727, "energy_above_hull_meV_per_atom": 14, "cohesive_energy_eV_per_atom": 5.06, "band_gap_eV": 0.0, "states_at_fermi_level_per_eV_per_atom": 0.45, "unenhanced_sommerfeld_coefficient_mJ_per_K2_per_mol_of_atoms": 1.06, "density_g_per_cm3": 7.63, "volume_Å3_per_atom": 20.51, "magnetic_order": "none", "dimensions_of_bonding": 3, "is_polar": false, "nearest_neighbours_Å": {"Cu–Ge": 2.41, "Ru–Ge": 2.47, "La–Ru": 3.17, "La–Cu": 3.22}, "neighbours": {"La1": "4 Cu at 3.22 Å and 8 Ge at 3.31 Å", "La2": "4 Ru (2 at 3.17 and 2 at 3.24 Å), 6 Ge (2 at 3.25 and 4 at 3.27 Å) and 4 Cu at 3.33 Å [1 more Ge at 3.57 Å]", "Ru": "4 Ge at 2.47 Å, 4 Ru at 3.05 Å and 4 La (2 at 3.17 and 2 at 3.24 Å)", "Cu": "3 Ge (2 at 2.41 and 1 at 2.48 Å) and 6 La (2 at 3.22 and 4 at 3.33 Å)", "Ge1": "2 Cu at 2.41 Å, 1 Ge at 2.54 Å and 6 La (2 at 3.25 and 4 at 3.31 Å)", "Ge2": "4 Ru at 2.47 Å, 1 Cu at 2.48 Å and 4 La at 3.27 Å [1 more La at 3.57 Å]"}, "lowest_mixture_of_other_formulas": [{"formula": "LaCuGe", "space_group": "P6_3/mmc", "share_of_atoms": 0.545, "formation_energy_eV_per_atom": -0.743, "structure_is_by_analogy": true}, {"formula": "LaRu2Ge2", "space_group": "I4/mmm", "share_of_atoms": 0.455, "formation_energy_eV_per_atom": -0.738, "structure_is_from": "the Materials Project"}], "energy_above_that_mixture_meV_per_atom": 14}, "structure": {"cell": {"a": 4.284, "b": 4.348, "c": 24.224}, "sites": [["La", "2a", 0, 0, 0], ["La", "4j", 0.5, 0, 0.1523], ["Ru", "4i", 0, 0, 0.2487], ["Cu", "4j", 0.5, 0, 0.4022], ["Ge", "4i", 0, 0, 0.4476], ["Ge", "4j", 0.5, 0, 0.2998]], "relaxed_in": "r²SCAN", "before_relaxation": {"source": "a calculated one from the Open Quantum Materials Database", "space_group": "Immm", "cell": {"a": 4.318, "b": 4.331, "c": 24.41}, "sites": [["La", "2a", 0, 0, 0], ["La", "4j", 0.5, 0, 0.1517], ["Ru", "4i", 0, 0, 0.2492], ["Cu", "4j", 0.5, 0, 0.4026], ["Ge", "4i", 0, 0, 0.4479], ["Ge", "4j", 0.5, 0, 0.3007]]}}, "notes_on_the_results": {"notes": ["No lower state came from starting with parallel or opposed spins."]}, "run_times": {"relaxation_and_ground_state": ["The learned potential PET-MAD, first guess at the structure, which DFT may not use (11 atoms): 10 s on 4 vCPUs (Intel Xeon).", "r²SCAN single point, 8 runs (11 atoms): from 13 s (128 k-points, light settings) to 31 s (400 k-points) on 4 vCPUs (AMD EPYC), summing to 3.2 min.", "r²SCAN single point, 5 runs (22 atoms, spin-polarised, light settings): from 16 s to 28 s (both of those: 64 k-points) on 16 vCPUs (AMD EPYC), summing to 1.9 min.", "r²SCAN relaxation (11 atoms, 200 k-points, 5 steps): 13 s on 16 vCPUs (AMD EPYC).", "r²SCAN single point with band energies (11 atoms, 200 k-points, bands at 171 k-points): 17 s on 16 vCPUs (AMD EPYC).", "Together these used 52 vCPU-minutes."]}}